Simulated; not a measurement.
{"formula": "La2Zn4InGa3", "space_group": "P-4m2", "property": "optical response and colour of a metal", "method": {"name": "r²SCAN", "program": "dft", "known_error": "In our tests on 21 metals, its reflectance near 633 nm missed the measured one by 4 percentage points in the median, but by 19 to 28 in copper, TiN and AuAl₂, and in an earlier test by 38 in VN."}, "notes": ["The spectrum is that of independent particles, without local fields or spin–orbit coupling. The free electrons' damping isn't calculated, but taken as 0.1 eV. The transitions between bands are smeared by 0.1 eV, and their lifetimes, which would smooth peaks and dips, are left out.", "A reflectance is a flat surface's at normal incidence, and the colour is that of its mirror reflection in daylight. They and ε are means over polarisations. The film is free-standing and has that mean ε, and the sunlight is AM1.5G. The sphere is far smaller than the wavelength, and a value for a range is a mean over photon energy.", "r²SCAN misplaces the f levels of La, so the transitions from or to them are unreliable.", "The lowest plasmon is taken as the first energy at which ε₁ rises through zero with an ε₂ under 2, or under 5 if that zero is sharp. The strongest peak of energy loss can lie far higher. Over 8 eV ε₁ often grazes zero, so the plasmon can be many eV wide, and another zero could have counted. Its energy hasn't been tested against measurement."], "structure": {"cell": {"a": 4.328, "c": 10.815}, "sites": [["La", "2g", 0, 0.5, 0.2383], ["Zn", "1a", 0, 0, 0], ["Zn", "1b", 0.5, 0.5, 0], ["Zn", "2g", 0, 0.5, 0.6454], ["In", "1c", 0.5, 0.5, 0.5], ["Ga", "1d", 0, 0, 0.5], ["Ga", "2g", 0, 0.5, 0.8724]], "relaxed_in": "r²SCAN", "starting_structure": "a calculated one from the Alexandria database"}, "values": {"unscreened_plasma_energy_of_free_electrons_eV": 4.83, "least_unscreened_plasma_energy_over_polarisations_eV": 3.61, "polarisation_of_plasmon_and_onset": "across c", "lowest_plasmon_eV": 13.08, "interband_onset_eV": null, "reflectance_percent": {"450 nm": 58, "550 nm": 56, "633 nm": 58, "650 nm": 57}, "permittivity_at_633_nm": {"ε1": 0.68, "ε2": 26}, "interband_ε2": {"0.5 eV": 38, "0.75 eV": 32, "1 eV": 30, "1.25 eV": 27, "1.5 eV": 23, "2 eV": 25, "3 eV": 18, "5 eV": 8.2}, "colour_CIELAB": {"L*": 80, "a*": 2, "b*": 0, "C*": 2}, "sunlight_absorbed_by_an_opaque_piece_percent": 40, "daylight_through_a_10_nm_film_percent": 19, "width_of_hyperbolic_range_eV": 0.0, "absorption_of_a_small_sphere_in_water_um2_per_um3": {"400 to 700 nm": 12, "700 to 1350 nm": 5.2}, "mean_interband_ε2_from_800_to_2500_nm": 30}, "ground_state": {"method": "r²SCAN", "program": "dft", "energy_above_hull_meV_per_atom": 17, "magnetic_order": "none"}, "notes_on_the_results": {"notes": ["The free electrons' plasma energy is 4.83 eV (5.3 across c and 3.6 along c). The plasmon is given for light polarised across c, where the crystal conducts best. That polarisation's ε₁ first rises through zero at 1.40 eV, but with an ε₂ of 24 that is too damped to count as a plasmon. The lowest zero that is sharp, or has little loss, is the plasmon at 13.08 eV.", "For light polarised across c, the ε₂ of the transitions between bands is already over 1 at 0.3 eV, the lowest energy that is looked at, so no onset is given. A clear window, in which it stays under 1 just above the plasmon, is looked for only where the plasmon lies under 5 eV.", "At 633 nm, by axis, ε is 1.6 + 28i across c and −1.1 + 22i along c. Depending on the polarisation, it reflects 58% across c and 56% along c, a contrast of 2 points.", "The absorption of a small sphere of it in water has no strong, clear peak between 0.5 and 5 eV, but rises to 62 μm² per μm³ by 5 eV. The sphere's plasmon needs ε₁ near −3.5 and a small ε₂.", "From 2.45 eV to 2.93 eV, ε₁ is negative for one polarisation and positive for another, and that is the widest of several such stretches. But to count as hyperbolic it has to be larger in size than ε₂ in both, and no such range is 0.05 eV wide. Within that stretch it comes nearest at 2.68 eV, where ε is −3.3 + 24i across c and 0.90 + 17i along c."]}, "run_times": {"this_property": ["r²SCAN single point with independent-particle optics (10 atoms, 294 k-points, 147-point k-mesh for the optics, 145 bands, k·p interpolation between the k-points): 1.8 min on 4 vCPUs (AMD EPYC)."]}}